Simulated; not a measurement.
{"material": "Fm-3m VH₂(111) on Fm-3m Rh₂P(111)", "family": "joints between two conductors", "design": {"substrate": "Rh2P", "film": "VH2", "fit": 1}, "method": "One abrupt interface between two stoichiometric slabs in vacuum, at 0 K, with the film strained to the substrate. Indices are on the axes of each space group's standard setting. Each crystal was relaxed beforehand in r²SCAN+rVV10 in VASP. The learned potential PET-MAD ranked its faces and endings, and with D3 chose the arrangement, and but for magnetic metals and some other magnets set the film's thinning and inner displacements and each slab's far face, which DFT holds as they are. r²SCAN+rVV10 in our DFT code (PAW, 480 eV, dipole correction) relaxed up to 6 Å on each side of the interface, and the same atoms of each slab alone, for up to three pairs of endings. The values are those of the pair with the highest work of separation less the cost of its two cuts, which is the potential's less what the bare slabs gain in DFT.", "check_against_measurements": {"summary": "The works were compared with published values for 30 pairs. The 6 pairs of solid elements, whose values rest on estimated surface energies, were 0.27 J/m² off (root mean square), but the 24 of a metal on a carbide, nitride or boride, mostly measured as liquid drops and then raised by 28% (the median by which the solid metals' calculated surface energies exceed their liquids' measured surface tensions), were 1.3 J/m² too high on average, and their differences hardly beat predicting none (1.15 against 1.26 J/m²). The work functions of 41 faces, nearly all of elements, were 0.31 eV off, and 0.11 eV too low on average. Works between other compounds, and the distance, are unchecked. About a fifth of the library was added after this comparison: most of its magnets, ordered alloys and semimetals, every crystal of over 24 atoms, and those with Pr, Nd or a noble gas.", "properties": {"work of separation": {"bar": "missed, with an error in a change of 1.18 J/m², against a bar of 0.45 and 1.44 for predicting no change", "least_change_taken_as_resolved": "1.45 J/m²"}, "contact potential": {"bar": "missed, with an error in a change of 0.41 eV, against a bar of 0.30 and 0.82 for predicting no change", "least_change_taken_as_resolved": "0.45 eV"}}}, "warnings": ["VH₂ is taken to have no magnetic order, and so has no spin here, whether or not r²SCAN would give it a moment.", "Nothing tests how far the two crystals would react in time, or whether this interface could be grown. Other faces, endings or oxygen contents can give very different values."], "substrate": {"formula": "Rh2P", "space_group": "Fm-3m", "lattice_lengths_A": [5.498, 5.498, 5.498], "face": "(111)", "cells_in_the_ending": 1, "outer_planes_before_relaxing": "Rh, P at 0.8 Å, Rh at 1.6 Å", "on_the_relaxed_bare_face": "each element's outermost atom lies at a depth of 0.0 Å for Rh and 0.7 Å for P", "bare_work_function_eV": 4.68}, "film": {"formula": "VH2", "space_group": "Fm-3m", "lattice_lengths_A": [4.182, 4.182, 4.182], "face": "(111)", "cells_in_the_ending": 1, "outer_planes_before_relaxing": "H, V at 0.6 Å, H at 1.2 Å, H at 2.4 Å", "on_the_relaxed_bare_face": "each element's outermost atom lies at a depth of 0.0 Å for H and 0.8 Å for V", "note": "The lattice lengths are the unstrained crystal's, and the bare levels the strained film's.", "bare_work_function_eV": 4.55}, "fit": "7 cells of VH₂(111) on 4 of Rh₂P(111), with [3-1-2] along [10-1], in 52.4 Å² and 132 atoms; the film is strained by −0.6% and −0.6% in the plane and +0.3% along its normal", "values": {"work_of_separation_J_per_m2": 2.16, "shortest_distance_across_A": 1.73, "contact_potential_eV": -0.13}, "standard_errors": {}, "definitions": {"work_of_separation_J_per_m2": "The energy to part the interface into two relaxed slabs, with the film still strained.", "shortest_distance_across_A": "The shortest distance between an atom of the substrate and one of the film.", "contact_potential_eV": "The film's work function less the substrate's, on the bare faces that join."}, "search": ["the learned potential PET-MAD, with D3's dispersion, relaxed 32 placings, and has a work of separation of 2.59 J/m² for this one", "Rh₂P ends, before relaxing and in one cell of its face, in Rh, P at 0.8 Å, Rh at 1.6 Å", "VH₂ ends, before relaxing and in one cell of its face, in H, V at 0.6 Å, H at 1.2 Å, H at 2.4 Å"], "other_endings": [], "bonding": "shortest distance across 1.73 Å (H–Rh, the film's atom first); contacts within 1.17 times their covalent radii and 0.7 Å of both atoms' shortest: H–Rh 1.9 per nm² at 1.73 Å, V–Rh 5.7 per nm² at 2.53–2.54 Å, V–P 1.9 per nm² at 2.85 Å", "structure": {"cell_A": [[7.775, 0.0, 0.0], [-3.888, 6.734, 0.0], [0.0, 0.0, 34.56]], "symbols": "Rh P Rh Rh P Rh Rh P Rh Rh P Rh Rh P Rh Rh P Rh Rh P Rh Rh P Rh Rh P Rh Rh P Rh Rh P Rh Rh P Rh Rh P Rh Rh P Rh Rh P Rh Rh P Rh H V H H V H H V H H V H H V H H V H H V H H V H H V H H V H H V H H V H H V H H V H H V H H V H H V H H V H H V H H V H H V H H V H H V H H V H H V H H V H H V H H V H", "substrate_atoms": 48, "positions_from_the_learned_potential_A": [[0.0, 2.24, 6.69], [-3.89, 6.73, 7.41], [1.95, 1.12, 8.23], [-3.89, 6.73, 9.79], [1.94, 1.12, 10.58], [0.0, 2.24, 11.37], [1.94, 1.12, 12.95], [-0.01, 2.24, 13.73], [3.89, 6.73, 14.53], [-0.03, 2.23, 16.09], [0.0, 0.0, 16.93], [1.93, 1.15, 17.7], [-1.94, 5.61, 6.69], [-1.94, 3.36, 7.41], [0.0, 4.49, 8.23], [-1.94, 3.37, 9.79], [-0.0, 4.49, 10.58], [-1.94, 5.61, 11.37], [-0.0, 4.49, 12.95], [-1.95, 5.62, 13.73], [5.82, 3.38, 14.51], [-1.94, 5.64, 16.09], [-1.95, 3.38, 16.85], [-0.0, 4.49, 17.6], [3.89, 2.24, 6.69], [0.0, 6.73, 7.41], [5.83, 1.12, 8.23], [0.0, 6.73, 9.79], [5.83, 1.12, 10.58], [3.89, 2.24, 11.37], [5.83, 1.13, 12.95], [3.89, 2.25, 13.73], [3.9, 0.01, 14.51], [3.89, 2.25, 16.13], [0.01, 6.73, 16.85], [5.82, 1.09, 17.7], [1.95, 5.61, 6.69], [1.95, 3.36, 7.41], [3.89, 4.49, 8.23], [1.94, 3.37, 9.79], [3.89, 4.49, 10.58], [1.94, 5.61, 11.37], [3.88, 4.49, 12.95], [1.95, 5.61, 13.73], [1.94, 3.35, 14.51], [1.97, 5.59, 16.09], [1.93, 3.36, 16.85], [3.91, 4.5, 17.7], [1.11, 1.28, 27.87], [0.55, 2.89, 27.09], [-0.56, 1.6, 26.55], [0.55, 2.89, 25.35], [-0.57, 1.61, 24.73], [1.1, 1.29, 24.13], [-0.57, 1.61, 22.92], [1.08, 1.27, 22.31], [0.54, 2.88, 21.7], [1.05, 1.24, 20.5], [0.58, 2.86, 19.89], [-0.61, 1.67, 19.21], [6.11, 0.32, 27.87], [5.55, 1.92, 27.09], [4.44, 0.64, 26.55], [5.54, 1.93, 25.35], [4.43, 0.64, 24.73], [6.1, 0.32, 24.13], [4.44, 0.63, 22.94], [6.12, 0.31, 22.31], [5.54, 1.92, 21.8], [6.15, 0.31, 20.5], [5.54, 1.96, 20.01], [4.44, 0.71, 19.26], [4.44, 5.13, 27.87], [7.77, 0.0, 27.09], [2.77, 5.45, 26.55], [7.77, 0.0, 25.35], [2.77, 5.45, 24.73], [4.43, 5.13, 24.13], [2.76, 5.45, 22.92], [4.43, 5.16, 22.31], [7.76, 0.0, 21.62], [4.41, 5.18, 20.5], [3.87, 6.73, 19.64], [2.73, 5.38, 19.21], [-0.56, 6.09, 27.87], [2.77, 0.96, 27.09], [-2.23, 6.41, 26.55], [2.77, 0.96, 25.35], [-2.23, 6.42, 24.73], [-0.56, 6.1, 24.13], [-2.23, 6.41, 22.92], [-0.56, 6.09, 22.33], [2.76, 0.96, 21.8], [-0.58, 6.05, 20.52], [2.79, 0.95, 20.01], [-2.16, 6.41, 19.21], [1.66, 4.17, 27.87], [1.11, 5.77, 27.09], [-0.0, 4.49, 26.55], [1.1, 5.77, 25.35], [-0.01, 4.49, 24.73], [1.66, 4.17, 24.13], [-0.01, 4.49, 22.93], [1.64, 4.17, 22.32], [1.1, 5.77, 21.7], [1.62, 4.2, 20.52], [1.09, 5.83, 19.88], [-0.01, 4.49, 19.29], [3.88, 2.24, 27.87], [3.33, 3.85, 27.09], [2.22, 2.56, 26.55], [3.32, 3.85, 25.35], [2.21, 2.57, 24.73], [3.88, 2.25, 24.13], [2.19, 2.56, 22.94], [3.87, 2.25, 22.37], [3.32, 3.85, 21.8], [3.87, 2.25, 20.58], [3.28, 3.83, 20.01], [2.26, 2.51, 19.26], [-1.11, 3.21, 27.87], [-1.67, 4.81, 27.09], [4.99, 3.53, 26.55], [-1.68, 4.81, 25.35], [4.99, 3.53, 24.73], [-1.12, 3.21, 24.13], [4.99, 3.55, 22.93], [-1.12, 3.22, 22.33], [-1.68, 4.82, 21.7], [-1.09, 3.22, 20.52], [-1.72, 4.78, 19.89], [4.91, 3.51, 19.26]], "relaxed_positions_A": [[0.0, 2.24, 6.69], [-3.89, 6.73, 7.41], [1.95, 1.12, 8.23], [-3.89, 6.73, 9.79], [1.94, 1.12, 10.58], [0.0, 2.24, 11.37], [1.95, 1.12, 12.95], [-0.01, 2.24, 13.74], [3.89, 6.74, 14.52], [-0.04, 2.23, 16.1], [-0.0, 0.0, 16.91], [1.89, 1.15, 17.75], [-1.94, 5.61, 6.69], [-1.94, 3.36, 7.41], [0.0, 4.49, 8.23], [-1.94, 3.37, 9.79], [-0.0, 4.49, 10.58], [-1.94, 5.61, 11.37], [-0.0, 4.49, 12.95], [-1.95, 5.62, 13.74], [5.81, 3.38, 14.53], [-1.95, 5.66, 16.1], [-1.94, 3.38, 16.88], [-0.0, 4.49, 17.65], [3.89, 2.24, 6.69], [0.0, 6.73, 7.41], [5.83, 1.12, 8.23], [0.0, 6.73, 9.79], [5.83, 1.12, 10.58], [3.89, 2.24, 11.37], [5.83, 1.13, 12.95], [3.89, 2.25, 13.75], [3.9, 0.01, 14.53], [3.88, 2.24, 16.17], [0.01, 6.72, 16.88], [5.83, 1.07, 17.75], [1.95, 5.61, 6.69], [1.95, 3.36, 7.41], [3.89, 4.49, 8.23], [1.94, 3.37, 9.79], [3.89, 4.49, 10.58], [1.94, 5.61, 11.37], [3.88, 4.49, 12.95], [1.95, 5.61, 13.73], [1.94, 3.35, 14.53], [1.98, 5.59, 16.1], [1.93, 3.36, 16.87], [3.93, 4.52, 17.75], [1.1, 1.28, 27.97], [0.55, 2.88, 27.19], [-0.56, 1.6, 26.65], [0.54, 2.89, 25.45], [-0.57, 1.6, 24.83], [1.1, 1.28, 24.23], [-0.57, 1.6, 23.02], [1.08, 1.28, 22.4], [0.54, 2.89, 21.77], [1.06, 1.24, 20.57], [0.59, 2.86, 19.97], [-0.63, 1.67, 19.23], [6.1, 0.32, 27.97], [5.55, 1.92, 27.19], [4.43, 0.64, 26.65], [5.54, 1.92, 25.45], [4.43, 0.64, 24.83], [6.1, 0.32, 24.23], [4.44, 0.62, 23.03], [6.11, 0.31, 22.4], [5.55, 1.92, 21.88], [6.15, 0.31, 20.57], [5.53, 1.96, 20.1], [4.44, 0.73, 19.32], [4.44, 5.13, 27.97], [7.77, -0.0, 27.19], [2.77, 5.45, 26.65], [7.76, -0.0, 25.45], [2.76, 5.45, 24.83], [4.43, 5.13, 24.23], [2.76, 5.45, 23.02], [4.43, 5.15, 22.4], [7.76, 0.0, 21.69], [4.41, 5.18, 20.57], [3.88, 6.73, 19.76], [2.74, 5.37, 19.24], [-0.56, 6.09, 27.97], [2.77, 0.96, 27.19], [-2.23, 6.41, 26.65], [2.76, 0.96, 25.45], [-2.24, 6.41, 24.83], [-0.57, 6.09, 24.23], [-2.23, 6.41, 23.02], [-0.56, 6.08, 22.42], [2.76, 0.96, 21.88], [-0.58, 6.05, 20.58], [2.8, 0.95, 20.1], [-2.14, 6.43, 19.24], [1.66, 4.17, 27.97], [1.1, 5.77, 27.19], [-0.01, 4.48, 26.65], [1.1, 5.77, 25.45], [-0.02, 4.49, 24.83], [1.65, 4.17, 24.23], [-0.01, 4.49, 23.02], [1.64, 4.17, 22.42], [1.1, 5.77, 21.77], [1.62, 4.2, 20.58], [1.1, 5.82, 19.98], [-0.01, 4.49, 19.37], [3.88, 2.24, 27.97], [3.32, 3.84, 27.19], [2.21, 2.56, 26.65], [3.32, 3.85, 25.45], [2.21, 2.56, 24.83], [3.87, 2.24, 24.23], [2.19, 2.56, 23.03], [3.87, 2.25, 22.48], [3.32, 3.85, 21.87], [3.87, 2.25, 20.67], [3.29, 3.82, 20.1], [2.28, 2.51, 19.32], [-1.12, 3.2, 27.97], [-1.67, 4.81, 27.19], [4.99, 3.52, 26.65], [-1.68, 4.81, 25.45], [4.98, 3.53, 24.83], [-1.12, 3.21, 24.23], [4.99, 3.55, 23.03], [-1.12, 3.22, 22.42], [-1.68, 4.81, 21.77], [-1.08, 3.22, 20.58], [-1.72, 4.78, 19.98], [4.9, 3.49, 19.32]], "largest_force_eV_per_A": 0.022}, "run_times": ["structure search with the learned potential PET-MAD and D3 (132 atoms): 226 s on 16 vCPUs (AMD EPYC).", "r²SCAN+rVV10 relaxation of a slab in our DFT code, 3 runs (48 to 132 atoms): 37 to 407 s each on 16 vCPUs (AMD EPYC, Intel Xeon).", "r²SCAN+rVV10 single point of a slab in our DFT code, 3 runs (48 to 132 atoms): 43 to 631 s each on 16 vCPUs (AMD EPYC, Intel Xeon)."]}